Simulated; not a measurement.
{"material": "amorphous P₅Te₄₉Se₄₆", "nominal_atomic_percent": {"P": 5.0, "Se": 46.0, "Te": 49.0}, "how_its_cells_were_made": "A learned potential (a NEP) cooled 6 melts of about 99 atoms (starting temperature 1200 K) at 0.7 K/ps, under 0.3 GPa, and another, PET-MAD, annealed them. VASP, in r²SCAN+rVV10 without spin, then relaxed each glass's atoms and volume at 0 K. The melts were cooled under a load, which was chosen to bring six trial glasses near their measured densities. So fast a quench leaves more disorder than a real glass has, and the composition may really crystallise or unmix.", "cell": "Number 1 of 6. One cell's values scatter about the glass's.", "atoms_in_the_cell": {"P": 4, "Se": 45, "Te": 48}, "structure": {"method": "A learned potential's quench, last relaxed in r²SCAN+rVV10 by our DFT code.", "cubic_cell_side_angstrom": 14.753, "positions_angstrom": {"P": [[6.14, 4.76, 5.23], [6.08, 5.28, 12.29], [1.31, 4.87, 2.0], [14.52, 9.14, 14.45]], "Se": [[5.98, 8.6, 13.45], [7.86, 8.47, 9.86], [6.13, 0.25, 8.27], [10.52, 2.02, 11.93], [11.19, 5.65, 13.42], [6.96, 3.55, 13.42], [1.96, 1.28, 13.22], [2.68, 3.75, 0.83], [5.2, 9.86, 7.38], [14.57, 6.17, 10.98], [5.45, 6.58, 6.08], [7.26, 0.79, 0.23], [9.04, 6.37, 10.13], [14.09, 2.43, 6.46], [2.98, 12.89, 8.01], [14.45, 5.5, 0.59], [11.06, 2.95, 8.36], [12.98, 10.75, 14.09], [7.0, 3.28, 6.69], [7.82, 12.97, 5.74], [11.48, 14.36, 14.65], [0.48, 3.78, 3.84], [7.93, 4.77, 3.87], [9.87, 14.55, 2.85], [0.39, 9.47, 1.9], [4.4, 3.87, 4.04], [10.89, 4.63, 2.27], [9.4, 11.24, 13.11], [14.6, 11.23, 10.04], [5.03, 6.5, 14.03], [12.94, 11.85, 2.7], [4.14, 13.09, 12.88], [2.31, 6.55, 3.2], [1.06, 13.81, 6.83], [1.49, 10.23, 13.34], [4.14, 4.43, 11.35], [10.57, 10.43, 7.69], [0.9, 5.67, 7.1], [3.85, 10.1, 10.44], [2.06, 9.75, 5.23], [10.25, 5.84, 6.43], [5.13, 1.61, 3.65], [3.37, 11.99, 1.72], [13.58, 2.24, 11.06], [6.34, 13.61, 11.92]], "Te": [[12.85, 14.67, 5.52], [2.67, 8.35, 1.51], [1.78, 7.12, 12.3], [7.09, 9.57, 0.95], [11.4, 7.0, 9.27], [8.16, 2.68, 11.14], [14.05, 1.3, 1.59], [8.93, 1.37, 8.4], [12.74, 12.61, 11.14], [12.64, 6.53, 2.24], [14.0, 5.94, 4.89], [11.69, 3.61, 5.94], [0.92, 3.38, 11.99], [10.91, 3.46, 14.67], [6.49, 5.47, 1.78], [14.68, 7.65, 8.37], [14.19, 3.59, 8.83], [13.96, 0.17, 13.82], [8.93, 6.87, 13.15], [1.59, 12.44, 14.67], [8.13, 13.41, 1.36], [12.5, 14.13, 8.35], [10.89, 11.3, 1.15], [5.01, 1.86, 10.07], [10.1, 14.17, 12.54], [4.92, 0.92, 1.21], [1.95, 12.78, 3.71], [5.36, 12.87, 4.74], [9.14, 10.42, 3.14], [12.31, 8.42, 11.49], [2.7, 10.29, 8.01], [11.19, 7.6, 4.92], [5.36, 10.14, 4.85], [2.2, 2.39, 9.02], [8.55, 0.48, 4.9], [14.42, 9.11, 5.82], [2.53, 14.32, 11.34], [6.19, 12.74, 9.57], [11.82, 12.05, 4.99], [5.69, 4.26, 8.79], [10.52, 10.59, 10.98], [8.59, 7.25, 1.23], [1.73, 0.68, 2.71], [8.4, 9.09, 7.47], [2.55, 1.18, 6.56], [9.88, 13.23, 8.25], [3.77, 7.53, 10.45], [13.66, 11.43, 7.53]]}}, "density": {"method": "The volume that VASP's r²SCAN+rVV10 gave after the learned potential's quench.", "known_error": "It was about 4% under the measured density in 32 chalcogenide glasses and films.", "g_per_cm3": 5.07}, "thermal_conductivity": {"method": "Calculated by the harmonic theory of Allen and Feldman, in r²SCAN+rVV10 without spin, by our plane-wave PAW DFT code. That relaxed the cell's atoms again at its volume, to 0.003 eV/Å, and found its force constants by perturbation theory, at 300 eV and Γ. They were interpolated to 4×4×4 wavevectors. The long-ranged forces of the Born charges are left out in this cell, where the filled and empty levels at that k-point, which may be a defect's, lie within 0.5 eV, and the levels there are smeared by 0.05 eV. A mode's diffusivity sums its couplings to the others by the heat flux, and we gave that sum's delta function a Gaussian's standard deviation of 0.31 meV, which is four spacings of the lower half of the modes. The modes have Bose–Einstein statistics, and the structure is frozen at every temperature. Anharmonicity, the long free paths of sound waves, any electrons' heat and a film's interfaces are left out.", "known_error": "It usually reads low, and it failed its check on changes. For about 35 chalcogenide glasses and films at room temperature, it gave a median of about 0.75 of the measured value, and 0.6 to 1.15 for eight in ten. Most bulk selenides read about 0.7, as did Ge₂Sb₂Te₅, the best-measured film, while one laboratory's films and two Te-rich glasses mostly read high. It followed the changes among bulk Ge–Ga–Se glasses, but among like tellurides it did worse than assuming none. Other temperatures are unchecked, and many such glasses soften or crystallise below 600 K.", "at_300_k_w_per_m_k": 0.135, "along_x_y_and_z_at_300_k_w_per_m_k": [0.122, 0.135, 0.147], "by_temperature_w_per_m_k": {"100 K": 0.127, "150 K": 0.132, "200 K": 0.133, "250 K": 0.134, "300 K": 0.135, "400 K": 0.135, "500 K": 0.135, "600 K": 0.135}}, "run_times": ["r²SCAN+rVV10 relaxation, perturbation theory and Allen–Feldman sums in our DFT code (97 atoms): 1,078 s on 16 vCPUs (AMD EPYC)."]}